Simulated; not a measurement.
{"formula": "Ba2PdPt3Al4", "space_group": "P-4m2", "property": "electric field gradients and quadrupole couplings", "method": {"name": "r²SCAN", "program": "our DFT code", "known_error": "These runs use's own PAW data, which differ from the ground state's."}, "notes": ["The gradients are for atoms at rest. Vzz is the tensor's principal value of largest size. A coupling is the size of eQVzz/h, for the isotope's tabulated quadrupole moment Q (Stone, IAEA, INDC(NDS)-0833, 2021). A site's number counts its element's sites in the structure's order.", "Spin–orbit coupling is left out, which can move the gradients at and beside Pt. In our tests it moved some heavy elements' by next to nothing, and Bi's in Bi₂Se₃ by over half.", "At Ba, Pd, Al1, Al2 and Al3, a coarser mesh of k-points may change the gradient by up to a quarter, or by 0.04 × 10²¹ V/m² where it is small."], "structure": {"cell": {"a": 4.498, "c": 10.407}, "sites": [["Ba", "2g", 0, 0.5, 0.2447], ["Pd", "1a", 0, 0, 0], ["Pt", "1b", 0.5, 0.5, 0], ["Pt", "2g", 0, 0.5, 0.6248], ["Al", "1c", 0.5, 0.5, 0.5], ["Al", "1d", 0, 0, 0.5], ["Al", "2g", 0, 0.5, 0.8864]], "relaxed_in": "r²SCAN", "starting_structure": "a calculated one from the Alexandria database"}, "values": {"sites": {"Ba": {"Vzz_1e21_V_per_m2": 1.51, "asymmetry": 0.75, "isotope": "137Ba", "quadrupole_coupling_size_MHz": 8.64, "highest_NQR_line_MHz": 4.71}, "Pd": {"Vzz_1e21_V_per_m2": 12.2, "asymmetry": 0.0, "isotope": "105Pd", "quadrupole_coupling_size_MHz": 195, "highest_NQR_line_MHz": 58.5}, "Pt1": {"Vzz_1e21_V_per_m2": 24.0, "asymmetry": 0.0, "Vzz_axis": "along c"}, "Pt2": {"Vzz_1e21_V_per_m2": -12.7, "asymmetry": 0.05, "Vzz_axis": "along c (towards a neighbouring Al)"}, "Al1": {"Vzz_1e21_V_per_m2": 0.2, "asymmetry": 0.0, "isotope": "27Al", "quadrupole_coupling_size_MHz": 0.727, "highest_NQR_line_MHz": 0.218}, "Al2": {"Vzz_1e21_V_per_m2": 0.35, "asymmetry": 0.0, "isotope": "27Al", "quadrupole_coupling_size_MHz": 1.26, "highest_NQR_line_MHz": 0.377}, "Al3": {"Vzz_1e21_V_per_m2": 1.03, "asymmetry": 0.57, "isotope": "27Al", "quadrupole_coupling_size_MHz": 3.64, "highest_NQR_line_MHz": 1.03}}}, "ground_state": {"method": "r²SCAN", "program": "our DFT code", "energy_above_hull_meV_per_atom": 60, "magnetic_order": "none"}, "notes_on_the_results": {"notes": ["By Löwdin's projections in our DFT code, Pt1's d orbitals hold 9.08 electrons, and dxy + dx²−y² − (dxz + dyz)/2 − dz² is −0.10, with z along the axis of Vzz; Pt2's d orbitals hold 9.09 electrons, and dxy + dx²−y² − (dxz + dyz)/2 − dz² is 0.00, with z along the axis of Vzz. These counts move charge from anions to cations, so they compare only between sites with like neighbours, and to about 0.03 electron. A positive imbalance makes Vzz more positive, but uneven p orbitals, which aren't counted, often outweigh it.", "The gradient at Pd, Pt1 and Pt2 is what is left of large parts that cancel. In our repeats of gradients over 0.3 × 10²¹ V/m² that passed our other checks, our DFT code's and VASP's sizes differed by over a quarter at 3 of 36 sites of Pd.", "We haven't compared a gradient at Pt1 and Pt2 with measurement, so the known error doesn't cover it."]}, "run_times": {"this_property": ["Our DFT code, r²SCAN single point with electric field gradients (10 atoms, 1,960 k-points): 1.9 min on 4 vCPUs (Intel Xeon).", "Our DFT code, r²SCAN single point with electric field gradients on a coarser k-mesh as a check (10 atoms, 864 k-points): 95 s on 4 vCPUs (Intel Xeon).", "Our DFT code, r²SCAN single point (10 atoms, 432 k-points): 35 s on 4 vCPUs (AMD EPYC).", "Together these used 16 vCPU-minutes."]}}